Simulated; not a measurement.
{"formula": "Mn4O7F", "space_group": "P2_1", "property": "Bader charges", "method": {"name": "r²SCAN+U (U = 1.7 eV on Mn), with Bader's analysis of the density", "program": "our DFT code", "known_error": "In our tests on over 100 crystals, our DFT code's and VASP's mean charges of an element differed by 0.01 e in the median, and by about 0.3 e at most, in perchlorates, where our DFT code's match a calculation with all the electrons."}, "notes": ["Sites are numbered by element in the order of the structure's list, and are given only where an element's atoms differ by 0.05 e or more.", "A Bader charge is not an oxidation state: in a salt it's usually smaller, and in an alloy it also counts how the atoms share the space.", "Our own script averages the atoms' charges, and gives any maximum of the density on a bond between two like atoms of a non-metal or metalloid to those atoms.", "Electrons between the atoms, as in an electride, count as an atom's unless the density has a maximum there.", "The remaining notes are on the crystal's structure and ground state.", "r²SCAN+U can choose the wrong magnetic order, or give one to a crystal that really has none."], "caution": "The crystal's structure or ground state is in some doubt; see the notes after the results.", "structure": {"cell": {"a": 6.864, "b": 4.86, "c": 7.039, "beta": 101.6}, "sites": [["Mn", "2a", 0.173, 0, 0.0635], ["Mn", "2a", 0.1765, 0.0384, 0.5674], ["Mn", "2a", 0.3226, 0.5425, 0.4341], ["Mn", "2a", 0.3281, 0.5172, 0.9111], ["O", "2a", 0.0756, 0.6807, 0.941], ["O", "2a", 0.0767, 0.3685, 0.4401], ["O", "2a", 0.1907, 0.1835, 0.8265], ["O", "2a", 0.1901, 0.8614, 0.3246], ["O", "2a", 0.3093, 0.714, 0.6612], ["O", "2a", 0.4201, 0.8378, 0.0578], ["O", "2a", 0.4233, 0.2127, 0.5638], ["F", "2a", 0.3087, 0.3351, 0.185]], "relaxed_in": "r²SCAN+U (U = 1.7 eV on Mn)", "starting_structure": "a calculated one from the Materials Project"}, "values": {"mean_charges_e": {"Mn": 2.01, "O": -1.04, "F": -0.74}, "charges_of_unlike_sites_e": {"Mn1": 2.04, "Mn2": 2.04, "Mn3": 2.03, "Mn4": 1.93, "O1": -1.04, "O2": -1.04, "O3": -1.06, "O4": -1.04, "O5": -1.0, "O6": -1.07, "O7": -1.05}, "mean_basin_volumes_Å3": {"Mn": 6.9, "O": 11.0, "F": 10.4}}, "ground_state": {"method": "r²SCAN+U", "program": "our DFT code", "energy_above_hull_meV_per_atom": 51, "magnetic_order": "ferromagnetic", "kind_of_order_is_decided_in_this_method": false}, "notes_on_the_results": {"notes": ["The remaining notes are on the crystal's structure and ground state.", "The magnetic order is undecided, since the lowest states are too close to rank with confidence.", "The crystal comes out as a metal with its U, which suits insulators: a U favours moments, and an order of charges or orbitals that would open a gap can be missed."]}, "run_times": {"this_property": ["Our DFT code, r²SCAN+U single point with Bader charges (24 atoms, 392 k-points, spin-polarised): 2.3 min on 16 vCPUs (AMD EPYC)."]}}